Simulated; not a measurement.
{"formula": "MgFeSn2", "space_group": "Cmcm", "property": "magnetic moments under pressure", "method": {"name": "r²SCAN, from cells of slightly less and more volume with the shape and atoms relaxed, at 0 K", "program": "dft", "known_error": "In our tests of r²SCAN on three strongly magnetic metals, the net moment's fall with pressure was within 12% of the measured one in two of them, but three times too small in YFe₂, and in 29 crystals whose d ln m/d ln V was 1 or more, another meta-GGA found no magnetic order in half, and typically differed by a factor of two in the rest."}, "notes": ["The values leave out spin–orbit coupling.", "The remaining notes are on the crystal's structure and ground state.", "r²SCAN puts the magnetic metals Cr, Fe and Co too low in energy beside many of their compounds, so one that has been made can seem unstable, most of all where that element is among its competing phases. r²SCAN puts grey tin, the reference for Sn, about 0.1 eV per atom too far below white tin, the metal (against the real difference in Mehl et al., arXiv:2010.07168). So a metal's formation energy can be about 0.1 eV too high for each Sn atom, as our fit to measured intermetallics also finds, with a wide scatter. That changes its energy above the hull only where elemental Sn is a competing phase.", "r²SCAN can give a metal moments that are too large, or that the real one lacks, and can choose the wrong order."], "values": {"log_moment_slope_with_log_volume": 1.51, "hydrostatic_bulk_modulus_GPa": 62.0}, "structure": {"cell": {"a": 3.813, "b": 10.304, "c": 8.178}, "sites": [["Mg", "4c", 0, 0.0615, 0.25], ["Fe", "4c", 0, 0.7782, 0.25], ["Sn", "8f", 0, 0.3589, 0.0433]], "relaxed_in": "r²SCAN", "starting_structure": "a calculated one from the Alexandria database"}, "ground_state": {"method": "r²SCAN", "program": "dft", "energy_above_hull_meV_per_atom": 205, "magnetic_order": "antiferromagnetic"}, "notes_on_the_results": {"notes": ["With 2% less and more volume (steps of 0.02 in ln V), and the shape and atoms relaxed, in the same magnetic order, the pressure changes by +1.29 and −1.19 GPa, which is a bulk modulus of 62.0 GPa. Each 1% of volume changes a by 0.56%, b by 0.23% and c by 0.22%.", "The integral of the spin density's size, which is 0.71 μB per atom, changes by −3.13% when squeezed and by +2.93% when stretched, so d ln m/d ln V is 1.51."]}, "run_times": {"this_property": ["r²SCAN relaxation in a fixed cell, 8 runs (8 atoms, 600 k-points, spin-polarised): from 44 s (3 steps) to 1.7 min (2 steps) on 16 vCPUs (Intel Xeon), summing to 9.1 min."]}}